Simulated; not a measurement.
{"what": "The passage of one C atom through graphene with a divacancy.", "series": ["Non-metal atoms through graphene with a divacancy (the atom changes)", "C atoms through openings in graphene (the opening changes)", "C atoms through sheets with a divacancy (the sheet changes)"], "method": "Plane-wave PAW DFT in VASP 6.6.1, with Gaussian smearing of 0.05 eV, and a correction of the energy for the cell's dipole. Structures, and every value that names no other method, are from r²SCAN+rVV10 on a shifted 2×2 k-mesh, at its own lattice constant. Structures, paths and vibrations are on quicker settings (450 eV, coarser grids and softer datasets), and the values under energies are single points at 500 eV. At each minimum and top the next lower total moment was tried too. So was the next higher, if the free guest and the empty sheet have that much, if moments were opposed, or if the gap for turning a spin was under 1.2 eV. Where a low-lying state had two or more unpaired electrons on separate atoms, one start with those opposed was tried as well. The values of HSE06+D3(BJ), rev-vdW-DF2, RPBE+D3(0) are single points at those structures, from r²SCAN+rVV10's lowest spin state and any of another total within 0.4 eV, and not their own minima or saddles. D3 is added by the library dftd3, with no three-body term. Each value under energies includes the change that r²SCAN+rVV10 gave on a shifted 4×4 k-mesh. The periodic cell is neutral, with one guest, and the sheet free-standing, with no substrate or field. Spin is collinear, with no spin–orbit coupling. Energies are static, with no zero-point or thermal terms, except where they say so.", "search": "The learned potential PET-MAD-S 1.6 proposed the structures: it dropped the atom on up to ten spots of each face (or of one, where they're alike) and put it at 16 random places in the sheet, all within 2.5 Å of the defect's middle. The minima and tops given here were then relaxed in r²SCAN+rVV10, with every atom free and the cell fixed, by our own optimiser. A hop's images were roughly relaxed across it, each with a spring to its proposed place, and its saddle was then converged with no spring. A saddle's order was tested only in the guest's own vibrations. The atom was also dropped into the widest channel in r²SCAN+rVV10 itself, and straight over the potential's best landing if that lay within the sheet and no other drop had reached it. The path is the lowest over all those hops, which may be joined through copies by symmetry. Hops that looked far lower than the highest weren't climbed. No path was tried on which the atom stays behind in place of one of the sheet's, or carries one away, so a lower route may exist.", "lab_check": "This kind missed its only measured barrier: r²SCAN+rVV10 gives 4.2 eV for H through flat graphene, four times the 1.0 eV that one lab infers for it (Sun et al., arXiv:1912.09220), perhaps of another process. H's binding to graphene is within 3% of a value inferred from its lifetime on graphite, and Si's bond in graphene's vacancy within 4% of its imaged length. Six of seven observed sites or moments are right. The exception is H on h-BN, which is seen on B in a thin film, and here rests unbonded. Nothing is checked for the chalcogenides, or for a barrier at a defect.", "known_errors": "The search can miss a lower path or minimum. Two random cases that were searched again, harder and from another seed, gave the same within 1 meV, which is too few to say how often. The cell's size is still untested for atoms. The other functionals are at the main one's lattice constant, so part of their spread is strain. In graphene and h-BN, RPBE gains about 0.8 eV for each Å by which the sheet's bonds lengthen in all, which can be most of a low barrier, and rev-vdW-DF2 a third of that. ", "definitions": "A minimum counts if the guest has pulled none of the sheet's atoms from its place and lies within 3.3 Å of the defect's axis, or else only where no other was found. A landing is the lowest such one that an atom dropped from that side relaxed into, which can lie within the sheet, or any lower one on the paths at over 0.5 Å from the middle on that side, if the way from there has the same top. A barrier is the path's top over that landing, so it leaves out the energy to get away again afterwards. The binding energy is the free atom's and the empty sheet's, less that of the deepest minimum that counts, which needn't lie on the path. A height is over the sheet's middle plane, as that lies about the atom. ", "doubts": ["Some of these results are doubtful; see the notes after them."], "empty_sheet": {"cell": "C70", "lattice_constant_A": 2.456, "faces_are_alike": true, "widest_straight_channel_radius_to_the_nuclei_A": 1.77, "buckling_A": 0.0, "cell_moment_muB": 0, "about": "It was relaxed from the lowest form that an earlier search, in our DFT code, had found from starts near the plain cut. One whose atoms have hopped to other sites could be lower.", "largest_move_as_the_opening_relaxed_A": 0.34}, "free_atom_moment_muB": {"r²SCAN+rVV10": 2.0, "HSE06+D3(BJ)": 2.0, "rev-vdW-DF2": 2.0, "RPBE+D3(0)": 2.0}, "outcome": "From above the atom relaxes as far as it does from below, so no barrier was found on the way in. What holds it back is the depth of its minimum. In r²SCAN+rVV10 the opening holds the atom 7.0 eV more tightly than the perfect sheet's face does, so getting away costs more than passing. The guest is one of the sheet's own elements, so it can fill an empty site, or change places with one of the sheet's atoms. Only its own passage was searched, and such an exchange may be far easier, so no rate is given.", "energies": {"barrier_from_above_eV": {"r²SCAN+rVV10": 0.0}, "binding_energy_eV": {"r²SCAN+rVV10": 8.03, "HSE06+D3(BJ)": 8.12, "rev-vdW-DF2": 7.62, "RPBE+D3(0)": 7.08}, "deepest_minimum_over_an_adatom_on_the_perfect_sheet_eV": {"r²SCAN+rVV10": -7.03, "HSE06+D3(BJ)": -7.15, "rev-vdW-DF2": -6.28, "RPBE+D3(0)": -5.95}}, "agreement": {"binding_energy": "The 4 functionals span 1.04 eV (13% of r²SCAN+rVV10's value), and agree on the sign."}, "landing_from_above": {"height_A": 0.0, "nearest_neighbours_A": {"C": [1.36, 1.36]}, "moment_in_the_guest's_paw_sphere_muB": 0.6, "guest_bader_charge_e": 0.1, "largest_move_of_a_sheet_atom_A": 0.32, "sheet_bonds_opened": ["C–C from 1.80 to 2.44 Å"], "cell_moment_muB": {"r²SCAN+rVV10": 2.0, "HSE06+D3(BJ)": 2.0, "rev-vdW-DF2": 1.4, "RPBE+D3(0)": 1.83}}, "held_in_the_widest_channel": {"about": "In r²SCAN+rVV10 on the quicker settings, with the atom held at the height at which that is narrowest, and all else roughly relaxed on a spring. It needn't be a minimum or a saddle.", "over_the_free_atom_eV": -6.44}, "structures": {"about": "Cartesian positions in Å, from r²SCAN+rVV10, of the guest and then of 24 of the sheet's atoms about its way.", "cell": [[14.737, 0.0, 0.0], [-7.368, 12.762, 0.0], [0.0, 0.0, 14.0]], "empty": ["C -1.94 2.46 0.00", "C -0.87 1.54 0.00", "C -1.89 3.87 0.00", "C 1.89 -3.87 0.00", "C 0.87 -1.54 0.00", "C 1.94 -2.46 0.00", "C 1.77 0.02 0.00", "C 3.10 -0.45 0.00", "C 0.43 2.20 0.00", "C 1.69 1.47 0.00", "C -0.64 4.52 0.00", "C 0.53 3.72 0.00", "C 3.20 -1.85 0.00", "C 2.95 2.32 0.00", "C -4.29 -0.30 0.00", "C -4.24 -1.71 0.00", "C -2.95 -2.32 0.00", "C -3.10 0.45 0.00", "C -1.77 -0.02 0.00", "C -4.39 2.53 0.00", "C -3.20 1.85 0.00", "C -0.53 -3.72 0.00", "C -1.69 -1.47 0.00", "C -0.43 -2.20 0.00"], "landing_from_above": ["C -0.76 0.44 0.00", "C -1.89 2.51 0.00", "C -0.67 1.79 0.00", "C -1.87 3.92 0.00", "C 1.86 -3.88 0.00", "C 0.76 -1.64 0.00", "C 1.89 -2.46 0.00", "C 1.80 0.16 0.00", "C 3.07 -0.41 0.00", "C 0.59 2.44 0.00", "C 1.76 1.62 0.00", "C -0.62 4.59 0.00", "C 0.61 3.86 0.00", "C 3.14 -1.81 0.00", "C 3.02 2.39 0.00", "C -4.32 -0.34 0.00", "C -4.29 -1.76 0.00", "C -3.04 -2.46 0.00", "C -3.12 0.38 0.00", "C -1.89 -0.32 0.00", "C -4.34 2.50 0.00", "C -3.11 1.80 0.00", "C -0.57 -3.81 0.00", "C -1.82 -1.73 0.00", "C -0.52 -2.34 0.00"]}, "notes_on_the_results": {"doubts": ["2 of the proposed minima didn't relax in DFT, and could be lower."]}, "run_times": ["r²SCAN+rVV10 relaxations of the perfect sheet's unit in VASP, at eight lattice constants (2 atoms): 292 s on 8 vCPUs (AMD EPYC).", "r²SCAN+rVV10 relaxation in VASP, with any trials of other spin states, 6 runs (70 to 71 atoms): 958 to 23,418 s each on 16 vCPUs (AMD EPYC, Intel Xeon).", "a search for resting places and paths, by the learned potential PET-MAD-S 1.6 (71 atoms): 168 s on 8 vCPUs (AMD EPYC).", "r²SCAN+rVV10 relaxation of one image across its path, in VASP (71 atoms): 7,317 s on 16 vCPUs (Intel Xeon).", "single points in VASP, with any trials of other spin states, by r²SCAN+rVV10, rev-vdW-DF2, RPBE+D3(0), 2 runs (70 to 71 atoms): 2,053 to 7,158 s each on 16 vCPUs (AMD EPYC).", "single points in VASP, with any trials of other spin states, by r²SCAN+rVV10, HSE06+D3(BJ), 2 runs (70 to 71 atoms): 1,492 to 6,131 s each on 32 vCPUs (AMD EPYC).", "single points in VASP, with any trials of other spin states, by r²SCAN+rVV10, rev-vdW-DF2, RPBE+D3(0) (1 atoms): 473 s on 8 vCPUs (AMD EPYC).", "single points in VASP, with any trials of other spin states, by r²SCAN+rVV10, HSE06+D3(BJ) (1 atoms): 333 s on 8 vCPUs (AMD EPYC).", "single points in VASP, with any trials of other spin states, by r²SCAN+rVV10 (1 atoms): 150 s on 8 vCPUs (AMD EPYC)."]}